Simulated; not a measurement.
{"formula": "Sc6Pd5", "space_group": "Cmmm", "property": "plasma frequency and Fermi velocity", "method": {"name": "r²SCAN", "program": "The DFT code and BoltzTraP2 26.3.1", "known_error": "In our tests on 28 metals, its plasma frequencies missed the measured ones by 13% in the median and were mostly too high, most of all in the magnets Fe and FeSn, at 1.7 and 2.6 times the measured."}, "notes": ["BoltzTraP2 interpolated the bands from 1134 irreducible k-points. The sums over the Fermi surface are at 300 K, without spin–orbit coupling. The plasma frequency is Drude's, unscreened. All electrons are taken to have one mean free path λ, which isn't calculated. Correlations that make electrons heavier are left out."], "structure": {"cell": {"a": 4.615, "b": 13.86, "c": 6.557}, "sites": [["Sc", "4k", 0, 0, 0.2554], ["Sc", "8n", 0, 0.3366, 0.2534], ["Pd", "2b", 0.5, 0, 0], ["Pd", "4i", 0, 0.1705, 0], ["Pd", "4j", 0, 0.1694, 0.5]], "relaxed_in": "r²SCAN", "starting_structure": "a calculated one from the Alexandria database"}, "values": {"plasma_frequency_eV": 4.17, "rms_fermi_velocity_1e5_m_per_s": 4.76, "resistivity_times_mean_free_path_1e-16_ohm_m2": 14.3, "lowest_plasma_frequency_eV": 3.78, "highest_plasma_frequency_eV": 4.56, "resistivity_times_mean_free_path_along_best_axis_1e-16_ohm_m2": 12.0, "resistivity_times_mean_free_path_along_worst_axis_1e-16_ohm_m2": 17.8}, "ground_state": {"method": "r²SCAN", "program": "dft", "energy_above_hull_meV_per_atom": 46, "magnetic_order": "none"}, "notes_on_the_results": {"notes": ["The plasma frequency is 4.56 eV along c, 4.11 along a and 3.78 along b, with a root mean square of 4.17. On their own k-mesh, these sums have 0.56 states per eV and atom at the Fermi level.", "The resistivity times λ is 12.0 × 10⁻¹⁶ Ω m² along c, 14.3 along a and 17.8 along b, with a harmonic mean of 14.3."]}, "run_times": {"this_property": ["r²SCAN single point with band energies, 8 runs (11 atoms, 192 k-points): from 10 s (bands at 72 k-points) to 24 s (bands at 567 k-points) on 16 vCPUs (AMD EPYC), summing to 2.3 min.", "BoltzTraP2, band interpolation and Boltzmann transport, 4 runs (11 atoms, 8 bands): from 4 s (72 irreducible k-points) to 10 s (1,134 irreducible k-points) on 4 vCPUs (AMD EPYC), summing to 24 s.", "Together these used 38 vCPU-minutes."]}}